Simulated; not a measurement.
{"formula": "V3Si", "space_group": "Pm-3n", "property": "the elastic constants, and the bulk, shear and Young's moduli", "method": {"name": "small strains, starting from the crystal as relaxed in LAK", "program": "VASP 6.6.1", "run_in": "LAK", "as_run": ["VASP strained the relaxed crystal, in LAK."], "in_general": "The cell is strained slightly along each independent direction, its atoms are relaxed, and the elastic constants are read from the stresses, in the ground state's own method and magnetic order. The moduli are Hill's means for a dense polycrystal at 0 K. They say how a perfect crystal gives at first, and nothing of when it yields or breaks. Our DFT code, VASP or ABINIT gives the forces and stresses, and our own scripts fit the constants to them. Outside our DFT code they also relax the atoms, and they correct VASP's stress for its cutoff."}, "notes": ["VASP strained the relaxed crystal, in LAK."], "structure": {"cell": {"a": 4.737}, "sites": [["V", "6c", 0.25, 0, 0.5], ["Si", "2a", 0, 0, 0]], "relaxed_in": "LAK", "starting_structure": "a measured one from the Crystallography Open Database"}, "values": {"bulk_modulus_in_GPa": 194, "shear_modulus_in_GPa": 89, "Young's_modulus_in_GPa": 231}, "notes_on_the_results": {"notes": ["Elastic constants in GPa (atoms relaxed under strains of about 2%, averaged over magnetic domains): C₁₁ = 327, C₁₂ = 127, C₄₄ = 82.1.", "A polycrystal, by Hill's mean: bulk modulus 194 GPa, shear modulus 88.7 GPa, Young's modulus 231 GPa, Poisson's ratio 0.30."]}, "run_times": {"this_calculation": ["The learned potential PET-OMat, finite-difference Hessian to precondition DFT's relaxation, 5 runs (16 atoms): 11 to 12 s each on 4 vCPUs (AMD EPYC), summing to 57 s.", "VASP, LAK relaxation in a fixed cell for the elastic constants, 5 runs (16 atoms, 972 k-points, spin-polarised): from 30 min (3 steps) to 4.9 h (10 steps) on 32 vCPUs, summing to 16 h.", "Together these used 511 vCPU-hours."]}}